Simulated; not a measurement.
{"formula": "NiSb2F8", "space_group": "C2/c", "property": "orbital make-up of the electronic states", "method": {"name": "r²SCAN+U (U = 2.4 eV on Ni), with Löwdin's projections of the states", "program": "our DFT code", "known_error": "In our tests on eleven compounds of Cr to Ni, VASP's U, which acts on other orbitals than our DFT code's, gave the d states 1 to 9 points more of the valence edge, in one made the lowest empty state another band's, and moved the d states' centre up by up to 0.4 eV and the anion's p down by up to 0.6 in the five where those were compared, while another choice of orbitals often changes a share by 10 to 60% of itself."}, "notes": ["Our DFT code projects the states on free atoms' orbitals, made orthogonal by Löwdin's method, and our own script averages over energy, so counts and shares are approximate.", "A shell's centre is the mean energy of the middle 80% of its filled states, over all its element's atoms, and its marks are the means around their 10% and 90% points. Its count includes its share of the bonds, so a formally empty shell has one too.", "What a shell has below the lowest energy that is counted, as in the 2s bands of N, O and F, is left out, so its count can be short.", "Energies are from the valence-band top, and states are counted down to −12 eV, or −17 for Sb 5s. A shell may have gaps between its marks, so its centre is a mean and needn't be a level. Weight in a distant band can pull a mark far out, and the centre too.", "The U lowers the filled states of the shell that it acts on and raises the empty ones, so these figures depend on its size.", "The shares of the highest filled and the lowest empty state are means over any states that are degenerate with them. Those within 0.3 eV can differ, since a flatter band nearby can outweigh that state.", "The rest of the states lies in shells that aren't named, such as most elements' outer s, or in no orbital, as between the atoms. Most metals' empty p shells aren't projected on, so their neighbours' counts and shares take in part of that weight.", "These states are calculated without spin–orbit coupling, which would split Sb 5p.", "The remaining notes are on the crystal's structure and ground state.", "In our tests on five chlorides and bromides, the gap in r²SCAN with a U was up to 1.5 eV too narrow. We have tested no fluoride, whose gap may be several eV too narrow.", "r²SCAN+U can choose the wrong magnetic order, or give one to a crystal that really has none."], "structure": {"cell": {"a": 11.448, "b": 8.098, "c": 9.569, "beta": 121.41}, "sites": [["Ni", "4e", 0, 0.1654, 0.25], ["Sb", "8f", 0.2243, 0.0486, 0.6448], ["F", "8f", 0.0856, 0.145, 0.1165], ["F", "8f", 0.1306, 0.3371, 0.3963], ["F", "8f", 0.1418, 0.0029, 0.9082], ["F", "8f", 0.1519, 0.3688, 0.7866]], "relaxed_in": "r²SCAN+U (U = 2.4 eV on Ni)", "starting_structure": "a calculated one from the Alexandria database"}, "values": {"filled_shells": {"Ni 3d": {"electrons_per_atom": 8.1, "centre_eV": -2.01, "lower_mark_eV": -5.0, "upper_mark_eV": -0.6}, "Sb 5s": {"electrons_per_atom": 1.7, "centre_eV": -4.81, "lower_mark_eV": -8.1, "upper_mark_eV": -0.2}, "Sb 5p": {"electrons_per_atom": 1.1, "centre_eV": -3.38, "lower_mark_eV": -5.2, "upper_mark_eV": -0.3}, "F 2p": {"electrons_per_atom": 5.6, "centre_eV": -3.22, "lower_mark_eV": -5.4, "upper_mark_eV": -1.4}}, "shares_within_0.3_eV_of_the_valence_band_top_percent": {"F 2p": 47, "Sb 5s": 27, "Ni 3d": 12, "Sb 5p": 12, "the rest": 1}, "shares_within_0.3_eV_of_the_conduction_band_bottom_percent": {"Ni 3d": 82, "F 2p": 8, "Sb 5p": 7, "the rest": 3}, "shares_of_the_highest_filled_state_percent": {"F 2p": 45, "Sb 5s": 25, "Ni 3d": 19, "Sb 5p": 11, "the rest": 1}, "shares_of_the_lowest_empty_state_percent": {"Ni 3d": 76, "Sb 5p": 13, "F 2p": 7, "the rest": 3}}, "ground_state": {"method": "r²SCAN+U", "program": "our DFT code", "energy_above_hull_meV_per_atom": 62, "magnetic_order": "antiferromagnetic"}, "run_times": {"this_property": ["Our DFT code, r²SCAN+U single point with density of states (22 atoms, 4×4×4 k-mesh, 9×9×9 k-mesh for the density of states, spin-polarised): 3.6 min on 16 vCPUs (AMD EPYC)."]}}